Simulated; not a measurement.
{"formula": "Ba4TiSb4", "space_group": "P4_2/nmc", "property": "phonon spectrum", "method": {"name": "harmonic phonons by finite displacements in r²SCAN+rVV10", "program": "The DFT code for the forces and phonopy 4.13 for the interpolation, with our own scripts for the force constants and sums", "known_error": "In our tests of r²SCAN on insulators without moments, the highest optical frequency at Γ, without any longitudinal shift, was typically 1.3% from the measured one (91 crystals) and the entropy at 298 K 1.2% (62), with nine in ten within about 6 and 4%, but one soft polar mode was 30% too low."}, "notes": ["The force constants are from frozen waves at 6 distinct wavevectors, on a superlattice that is at least 14 Å across.", "The LO–TO splitting is from Born charges and ε∞ found by perturbation theory with r²SCAN.", "The optical frequencies at Γ are without the shift of the longitudinal modes.", "The sums over the modes are given whether or not the crystal survives to each temperature, and leave out anharmonicity and thermal expansion.", "An instability between the calculated wavevectors could be missed, as could a weak one to a uniform strain.", "The Debye temperature is that of a Debye spectrum with the same mean frequency, and can lie far from the usual one, which rests on the sound waves.", "The dispersion's lines are in the reciprocal axes of the conventional cell, and run from Γ up to the wave that doubles the primitive cell. A point with * is interpolated, which is least sure for the lowest branches, and can make a real mode imaginary. At ζ = 0 the longitudinal modes have their shift for that direction.", "The values leave out spin–orbit coupling.", "The remaining notes are on the crystal's structure and ground state.", "Without spin–orbit coupling, a narrow gap in r²SCAN+rVV10 of a compound of Sb, Te, Hg or Tl can be too wide as well as too narrow.", "With spin–orbit coupling a gap in r²SCAN+rVV10 is usually too narrow, so it needn't be nearer the real one than the gap without."], "values": {"has_imaginary_modes": false, "highest_frequency_cm-1": 270, "optical_frequencies_at_gamma_cm-1": [28, 40, 40, 45, 48, 48, 56, 60, 60, 60, 61, 61, 65, 67, 67, 71, 76, 76, 76, 81, 82, 82, 83, 88, 90, 90, 90, 92, 92, 93, 95, 95, 97, 99, 99, 99, 100, 101, 102, 102, 102, 103, 108, 154, 156, 261, 261, 261, 261, 262, 262], "highest_longitudinal_frequency_at_gamma_cm-1": 269, "frequencies_at_zone_boundary_cm-1": {"M": [26, 26, 26, 26, 41, 41, 41, 41, 55, 55, 57, 57, 64, 64, 68, 68, 69, 69, 71, 71, 74, 74, 80, 80, 82, 82, 83, 83, 90, 90, 97, 97, 98, 98, 98, 98, 100, 100, 102, 102, 103, 103, 104, 104, 105, 105, 155, 155, 257, 257, 259, 259, 270, 270], "X": [26, 26, 38, 38, 43, 43, 49, 49, 50, 50, 51, 51, 57, 57, 62, 62, 66, 66, 71, 71, 72, 72, 84, 84, 84, 84, 87, 87, 90, 90, 94, 94, 96, 96, 97, 97, 98, 98, 100, 100, 101, 101, 105, 105, 116, 116, 155, 155, 259, 259, 261, 261, 268, 268], "Z": [33, 33, 34, 34, 44, 44, 54, 54, 55, 55, 61, 61, 63, 63, 64, 64, 73, 73, 75, 75, 75, 75, 79, 79, 82, 82, 83, 83, 90, 90, 92, 92, 96, 96, 98, 98, 100, 100, 102, 102, 103, 103, 104, 104, 113, 113, 156, 156, 259, 259, 262, 262, 264, 264], "R": [43, 43, 45, 45, 46, 46, 51, 51, 54, 54, 59, 59, 60, 60, 64, 64, 68, 68, 73, 73, 77, 77, 79, 79, 83, 83, 88, 88, 89, 89, 93, 93, 93, 93, 96, 96, 98, 98, 102, 102, 103, 103, 108, 108, 112, 112, 156, 156, 260, 260, 260, 260, 264, 264], "A": [44, 44, 44, 44, 46, 46, 52, 52, 55, 55, 57, 57, 57, 57, 66, 66, 72, 72, 72, 72, 79, 79, 82, 82, 86, 86, 86, 86, 87, 87, 89, 89, 96, 96, 100, 100, 100, 100, 101, 101, 103, 103, 106, 106, 106, 106, 157, 157, 259, 259, 263, 263, 263, 263]}, "dispersion_cm-1": {"(ζ, 0, 0)": {"ζ = 0": [0, 0, 0, 28, 40, 40, 45, 48, 48, 56, 60, 60, 61, 61, 62, 65, 67, 67, 71, 76, 76, 76, 81, 82, 82, 83, 88, 90, 90, 90, 92, 92, 93, 95, 97, 99, 99, 99, 99, 100, 101, 102, 102, 103, 108, 124, 154, 156, 261, 261, 261, 262, 262, 269], "ζ = 1/4*": [13, 20, 27, 33, 37, 42, 47, 48, 49, 54, 54, 58, 58, 60, 65, 65, 66, 67, 70, 73, 75, 76, 79, 83, 83, 84, 88, 90, 90, 90, 90, 94, 95, 95, 97, 98, 99, 100, 100, 100, 102, 102, 103, 106, 108, 122, 154, 156, 259, 260, 261, 262, 265, 269], "ζ = 1/2": [26, 26, 38, 38, 43, 43, 49, 49, 50, 50, 51, 51, 57, 57, 62, 62, 66, 66, 71, 71, 72, 72, 84, 84, 84, 84, 87, 87, 90, 90, 94, 94, 96, 96, 97, 97, 98, 98, 100, 100, 101, 101, 105, 105, 116, 116, 155, 155, 259, 259, 261, 261, 268, 268]}, "(ζ, ζ, 0)": {"ζ = 0": [0, 0, 0, 28, 40, 40, 45, 48, 48, 56, 60, 60, 61, 61, 62, 65, 67, 67, 71, 76, 76, 76, 81, 82, 82, 83, 88, 90, 90, 90, 92, 92, 93, 95, 97, 99, 99, 99, 99, 100, 101, 102, 102, 103, 108, 124, 154, 156, 261, 261, 261, 262, 262, 269], "ζ = 1/4*": [16, 18, 33, 38, 41, 43, 44, 46, 52, 52, 53, 53, 58, 60, 62, 67, 68, 69, 71, 73, 73, 74, 79, 80, 84, 85, 86, 87, 87, 91, 94, 96, 96, 97, 97, 98, 99, 99, 100, 100, 102, 102, 106, 106, 107, 117, 155, 156, 258, 259, 260, 261, 266, 270], "ζ = 1/2": [26, 26, 26, 26, 41, 41, 41, 41, 55, 55, 57, 57, 64, 64, 68, 68, 69, 69, 71, 71, 74, 74, 80, 80, 82, 82, 83, 83, 90, 90, 97, 97, 98, 98, 98, 98, 100, 100, 102, 102, 103, 103, 104, 104, 105, 105, 155, 155, 257, 257, 259, 259, 270, 270]}, "(0, 0, ζ)": {"ζ = 0": [0, 0, 0, 28, 40, 40, 45, 48, 48, 56, 60, 60, 60, 61, 61, 65, 67, 67, 71, 76, 76, 76, 82, 82, 83, 85, 88, 90, 90, 90, 92, 92, 93, 95, 95, 99, 99, 99, 100, 101, 102, 102, 102, 103, 107, 128, 154, 156, 261, 261, 261, 262, 262, 266], "ζ = 1/4*": [18, 18, 33, 39, 40, 40, 51, 52, 52, 54, 57, 57, 61, 62, 63, 65, 70, 70, 74, 75, 77, 77, 80, 80, 82, 84, 88, 88, 89, 90, 91, 91, 94, 98, 99, 99, 99, 100, 101, 101, 101, 102, 102, 106, 106, 123, 156, 156, 260, 260, 262, 262, 262, 266], "ζ = 1/2": [33, 33, 34, 34, 44, 44, 54, 54, 55, 55, 61, 61, 63, 63, 64, 64, 73, 73, 75, 75, 75, 75, 79, 79, 82, 82, 83, 83, 90, 90, 92, 92, 96, 96, 98, 98, 100, 100, 102, 102, 103, 103, 104, 104, 113, 113, 156, 156, 259, 259, 262, 262, 264, 264]}}, "density_of_states": {"bin_width_cm-1": 20, "percent_of_modes": [1, 5, 18, 18, 29, 15, 0, 4, 0, 0, 0, 0, 3, 8]}, "mean_frequency_cm-1": 100, "mean_frequency_by_element_cm-1": {"Ba": 74, "Ti": 232, "Sb": 92}, "debye_temperature_of_the_mean_frequency_K": 192, "widest_gap_cm-1": 100, "branch_groups": [{"branches": 46, "range_cm-1": [0, 128], "kinetic_energy_percent": {"Ba": 52, "Sb": 46}}, {"branches": 2, "range_cm-1": [154, 157], "kinetic_energy_percent": {"Sb": 95}}, {"branches": 6, "range_cm-1": [257, 270], "kinetic_energy_percent": {"Ti": 84, "Sb": 15}}], "zero_point_energy_meV_per_atom": 18.6, "vibrational_free_energy_meV_per_atom": {"50 K": 17, "100 K": 8, "200 K": -24, "298 K": -67, "600 K": -245, "1000 K": -541}, "vibrational_entropy_J_per_K_mol_atoms": {"50 K": 9.8, "100 K": 22.2, "200 K": 37.7, "298 K": 47.3, "600 K": 64.5, "1000 K": 77.2}, "isochoric_heat_capacity_J_per_K_mol_atoms": {"50 K": 14.6, "100 K": 20.7, "200 K": 23.6, "298 K": 24.3, "600 K": 24.8, "1000 K": 24.9}, "isochoric_specific_heat_at_298_K_J_per_g_K": 0.202, "mean_on_site_force_constant_N_per_m": {"Ba": 50, "Ti": 165, "Sb": 76}, "rms_displacement_along_one_axis_at_298_K_Å": {"Ba": 0.123, "Ti": 0.099, "Sb": 0.119}, "rms_displacement_along_one_axis_at_0_K_Å": {"Ba": 0.043, "Ti": 0.045, "Sb": 0.043}, "rms_displacement_by_axis_at_298_K_Å": {"Ba": {"c": 0.124, "perpendicular to c": 0.123}, "Ti": {"c": 0.098, "perpendicular to c": 0.099}, "Sb": {"c": 0.122, "perpendicular to c": 0.117}}}, "structure": {"origin_choice": 2, "cell": {"a": 9.975, "c": 7.267}, "sites": [["Ba", "8g", 0.25, 0.0228, 0.5653], ["Ti", "2a", 0.75, 0.25, 0.75], ["Sb", "8g", 0.25, 0.5249, 0.0484]], "relaxed_in": "r²SCAN+rVV10", "starting_structure": "a calculated one from the Alexandria database"}, "ground_state": {"method": "r²SCAN+rVV10", "program": "dft", "energy_above_hull_meV_per_atom": 17, "magnetic_order": "none"}, "notes_on_the_results": {"notes": ["The zone's boundary is listed only where a wave doubles the cell. The softest mode there has 48% of its kinetic energy on Ba and 48% on Sb, and moves the atoms mostly perpendicular to c.", "The remaining notes are on the crystal's structure and ground state.", "Another structure of this formula, one built by analogy with a form of Ba₄TiAs₄, in space group P-43n, lies 17 meV per atom below the crystal."]}, "run_times": {"this_property": ["r²SCAN+rVV10 single point, 40 runs: from 43 s (18 atoms, 128 k-points) to 7.2 min (36 atoms, 64 k-points) on 16 vCPUs, summing to 2.7 h.", "r²SCAN DFPT permittivity and Born charges with their ground state (18 atoms, 54 k-points, further k-points of its own for the field's response): 1.9 min on 16 vCPUs (Intel Xeon).", "phonopy, phonon spectrum and thermal properties from given force constants (18 atoms): 3 s on 4 vCPUs (AMD EPYC).", "phonopy, phonon density of states from given force constants (18 atoms): 2 s on 4 vCPUs (AMD EPYC).", "phonopy, phonon dispersion from given force constants (18 atoms): 2 s on 4 vCPUs (AMD EPYC).", "Together these used 43 vCPU-hours."]}}